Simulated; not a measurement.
{"formula": "Au6Bi5", "space_group": "Cmmm", "property": "Mössbauer parameters", "of": {"nucleus": "197Au"}, "method": {"name": "r²SCAN", "program": "dft", "known_error": "Those of linear gold(I) were 11 to 38% too small, and those of square-planar gold(III) up to 1.9 mm/s off, most of all where the measured one is near zero."}, "notes": ["Spin–orbit coupling is left out, which can move the gradients at and beside Au and Bi. In our tests it moved some heavy elements' by next to nothing, and Bi's in Bi₂Se₃ by over half.", "Where the asymmetry is near 1, the signs and Vzz's axis say little.", "The line was fitted to shifts from −1.47 to +2.45 mm/s, so one outside that range may be further off."], "values": {"sites": {"Au1": {"isomer_shift_mm_per_s": null, "quadrupole_splitting_mm_per_s": 1.84, "Vzz_1e21_V_per_m2": 15.0, "asymmetry": 1.0}, "Au2": {"isomer_shift_mm_per_s": null, "quadrupole_splitting_mm_per_s": 1.22, "Vzz_1e21_V_per_m2": 11.0, "asymmetry": 0.51, "Vzz_axis": "along c"}, "Au3": {"isomer_shift_mm_per_s": null, "quadrupole_splitting_mm_per_s": 0.63, "Vzz_1e21_V_per_m2": 5.44, "asymmetry": 0.75, "Vzz_axis": "along c"}}}, "structure": {"cell": {"a": 4.23, "b": 30.597, "c": 4.102}, "sites": [["Au", "4i", 0, 0.0435, 0], ["Au", "4i", 0, 0.3965, 0], ["Au", "4j", 0, 0.217, 0.5], ["Bi", "2c", 0.5, 0, 0.5], ["Bi", "4i", 0, 0.3018, 0], ["Bi", "4j", 0, 0.1193, 0.5]], "relaxed_in": "r²SCAN", "starting_structure": "a calculated one from the Alexandria database"}, "ground_state": {"method": "r²SCAN", "program": "dft", "energy_above_hull_meV_per_atom": 52, "magnetic_order": "none"}, "notes_on_the_results": {"notes": ["The parameters are for atoms at rest. Velocities are for the γ ray of 77.3 keV. The splitting has the sign of eQVzz, for the ground level's tabulated quadrupole moment Q of +547 mb (Stone, IAEA, INDC(NDS)-0833, 2021). A site's number counts its element's sites in the structure's order.", "At Au1 the isomer shift comes out as +2.01 mm/s.", "At Au1 the asymmetry is so near 1 that the quadrupole splitting and Vzz have no sign.", "At Au2 the isomer shift comes out as +2.48 mm/s.", "At Au3 the isomer shift comes out as +2.51 mm/s.", "By Löwdin's projections in the DFT code, Au1's d orbitals hold 9.71 electrons, and dxy + dx²−y² − (dxz + dyz)/2 − dz² is −0.02, with z along the axis of Vzz; Au2's d orbitals hold 9.68 electrons, and dxy + dx²−y² − (dxz + dyz)/2 − dz² is −0.01, with z along the axis of Vzz; Au3's d orbitals hold 9.69 electrons, and dxy + dx²−y² − (dxz + dyz)/2 − dz² is 0.00, with z along the axis of Vzz. These counts move charge from anions to cations, so they compare only between sites with like neighbours, and to about 0.03 electron. A positive imbalance makes Vzz more positive, but uneven p orbitals, which aren't counted, often outweigh it.", "The isomer shift is against a source in Pt, from the density at the nucleus by a straight line that is fitted to the measured shifts of 12 sites. It misses those by nearly a fifth of their range, so the shift isn't given as a value."]}, "run_times": {"this_property": ["r²SCAN single point with electric field gradients (11 atoms, 720 k-points): 94 s on 4 vCPUs (Intel Xeon).", "r²SCAN single point with electric field gradients on a coarser k-mesh as a check (11 atoms, 336 k-points): 77 s on 4 vCPUs (Intel Xeon).", "r²SCAN single point (11 atoms, 336 k-points): 56 s on 4 vCPUs (AMD EPYC).", "Together these used 15 vCPU-minutes."]}}